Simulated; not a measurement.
{"formula": "Rb2NaAsBr6", "space_group": "P2_1/c", "property": "Bader charges", "method": {"name": "r²SCAN+rVV10, with Bader's analysis of the density", "program": "our DFT code", "known_error": "In our tests on over 100 crystals, our DFT code's and VASP's mean charges of an element differed by 0.01 e in the median, and by about 0.3 e at most, in perchlorates, where our DFT code's match a calculation with all the electrons."}, "notes": ["A Bader charge is not an oxidation state: in a salt it's usually smaller, and in an alloy it also counts how the atoms share the space.", "Our own script averages the atoms' charges, and gives any maximum of the density on a bond between two like atoms of a non-metal or metalloid to those atoms.", "The remaining notes are on the crystal's structure and ground state.", "The gap of a halide in r²SCAN+rVV10 is typically 25 to 35% too narrow, by our tests."], "values": {"mean_charges_e": {"Rb": 0.86, "Na": 0.87, "As": 1.09, "Br": -0.61}, "mean_basin_volumes_Å3": {"Rb": 29.0, "Na": 9.3, "As": 15.6, "Br": 39.3}}, "structure": {"cell": {"a": 7.546, "b": 7.737, "c": 13.296, "beta": 124.8}, "sites": [["Rb", "4e", 0.2687, 0.0597, 0.7505], ["Na", "2a", 0, 0, 0], ["As", "2d", 0.5, 0, 0.5], ["Br", "4e", 0.1976, -0.0013, 0.2611], ["Br", "4e", 0.2465, 0.6921, 0.0336], ["Br", "4e", 0.3381, 0.2144, 0.0285]], "relaxed_in": "r²SCAN+rVV10", "starting_structure": "a calculated one from the Alexandria database"}, "ground_state": {"method": "r²SCAN+rVV10", "program": "our DFT code", "energy_above_hull_meV_per_atom": 28, "magnetic_order": "none"}, "run_times": {"this_property": ["Our DFT code, r²SCAN+rVV10 single point with Bader charges (20 atoms, 75 k-points): 24 s on 16 vCPUs (Intel Xeon)."]}}